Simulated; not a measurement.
{"step": "Ru(acac)3* → Ru(CH3C(O)CHC(CH2)O)(acac)2* + H*", "covered_by": "CH3*, 7 in the cell, or 4.1 a nm²", "abbreviations": {"acac": "acetylacetonate, C5H7O2"}, "face": "Ru(10-15)", "about": "Part of a network of reactions for the thermal atomic layer deposition of Ru on itself. The slab was cut from the crystal at rev-vdW-DF2's lattice (a = 2.711, c = 4.276 Å), and is 7.2 Å thick, with its lowest 50% of atoms held. It has narrow (0001) terraces, between steps of both close-packed sorts. In rev-vdW-DF2's tests of this slab with Cl, CO and an adatom, a finer k-mesh than the energies' moved an energy of adsorption by up to 0.01 eV (0.6%), a wider cell (where the site was the same) by 0.01 eV (0.6%), and more held layers by 0.13 eV (7.0%), where the percentages are of those energies' mean size.", "method": "Plane-wave PAW DFT in our DFT code. rev-vdW-DF2 made the structures and vibrations, from starts that learned potentials proposed, and r²SCAN+rVV10, optB88-vdW and RPBE are single points on those structures. optB88-vdW is close kin to rev-vdW-DF2, so their agreement shows little. RPBE has no dispersion, so it binds large fragments too weakly, to the slab and to each other. A star marks what is adsorbed. Energies are electronic, with no zero-point energy unless they say so. PET-MAD ran with D3 dispersion. The slab is Ru100, with its lowest 50 atoms held, in a cell of 1.69 nm² by 27.5 Å, with a dipole correction. Its k-mesh is 2×2 shifted for structures and 2×2 shifted for energies, which are extrapolated from a Gaussian smearing of 0.2 eV. Each energy had a search for lower electronic states. rev-vdW-DF2's also tested for a magnet, and the other methods have spin only where it found one. In a bond or a structure the slab's atoms are marked (s) and the layer's (l), and z is from the slab's highest atom under the layer alone. Atoms count as bonded within 1.22 times the sum of their covalent radii plus 0.1 Å, and hollows of different stacking aren't told apart. Wavenumbers are with the slab held still, so by the reduced mass the stretch of a bond to one of its atoms is too low, by up to about half where that atom is much the lighter. The layer is held still too, so the stretch of a heavy atom's bond to one of its light atoms can be several times too low. The layer's copies are spectators, and whatever the equation names is added to them. Every structure has that same count, which stay whole on the slab but are arranged anew, and its energy is taken against the layer alone, as its own search arranged it, which needn't be the lowest way. What is added can squeeze the spectators into the rest of a small cell, which can cost more than on a wide face at this coverage. Only a metal atom that is added, bare or in a complex, may bond to spectators, and not if one of its ligands is their like. Any other bond to one counts as another species, and so as another step. Whether such a layer would form, or last at a process's temperature, isn't tested here. Each reactant and product is at its lowest found, in a cell of its own with the whole layer. But Ru(acac)3* was sought by landing the free molecule, so a lower form may lie behind a barrier. A path may pass through such a form, and the values still count from the given one.", "the_layer_alone_in_rev-vdW-DF2": {"copies_by_their_bonds": {"C to 2 Ru; H to 1 Ru": 2, "C to 2 Ru": 2, "C to 3 Ru": 2, "C to 1 Ru": 1}}, "search": "The learned potential PET-MAD began 18 scans and 40 guesses with the bonds half made, tried tops in 64 further arrangements of the spectators, and refined the lowest. DFT tried 3 of its lowest paths, and a lower one may exist. Moves between sites, of the spectators too, are taken to be faster than the step.", "known_errors": ["Against 15 barriers of small molecules on Ru, Rh, Ir and NiAl, derived from measurements (three are those of functionals that match molecular beams, one of them RPBE), the mean absolute error was 0.41 eV (46% of the mean size) in rev-vdW-DF2, 0.50 (55%) in r²SCAN+rVV10, 0.35 (39%) in optB88-vdW and 0.16 (18%) in RPBE. On average rev-vdW-DF2 put the 7 from the gas 0.56 eV (77%) too low, the 5 splittings on the surface 0.29 eV (31%) too low and the 3 recombinations 0.28 eV (22%) too high. In rev-vdW-DF2, 29 differences between them of over 0.2 eV (0.87 on average) were 58% off, and 86% had the right sign. So rev-vdW-DF2 missed our pass mark (0.2 eV and 25%, with differences under 50% off and 85% right in sign). RPBE met it. Trends between faces are barely tested. No measured case had a halogen, a precursor or a large ligand, or was on Mo or a silicide.", "In all 26 whole reactions that were checked against tabulated enthalpies (of metal halides, carbonyls and RuO₄), all four methods put the way from the gaseous precursor to the film too far uphill, by a mean 1.6 to 1.9 eV a molecule (47% to 57% of the mean size). Their spread doesn't show this error, and how it's shared among the steps is unknown.", "That check is of clean faces. Among spectators only two values were checked, water's binding among O on Ru and CO's barrier to burning among O on Rh (with 0.44 of a layer, against the measured 0.5), and the mean absolute error was 0.18 eV (20% of the mean size) in rev-vdW-DF2, 0.33 (37%) in r²SCAN+rVV10, 0.18 (21%) in optB88-vdW and 0.27 (30%) in RPBE. These are too few for a pass.", "A lower arrangement may exist. A fragment that is no step's reactant has seldom had such a start.", "Of 161 random states and tops on covered faces, a search twice as long from another seed found one lower by over 0.1 eV for 29 (18%), by 1.12 eV at most, and only a higher one for 25. It found one for 1 of the 2 that had none.", "In 14 random cases with no spin in the narrower cells, VASP's r²SCAN+rVV10 gave the saddles' heights over their two ends within 0.008 eV of this program's on average (1.0% of their mean size), and 0.04 eV at worst."], "outcome": "The top is a saddle that was converged on DFT's forces, with a negative curvature along its mode. DFT relaxations from its two sides gave the structures before and after it. Those could stop at 0.05 eV/Å, so either may be a shelf and no true minimum.", "top_above_the_reactants_eV": {"covered": {"rev-vdW-DF2": 0.83, "r²SCAN+rVV10": 0.84, "optB88-vdW": 0.95, "RPBE": 1.13, "range": "0.30 eV, 32% of their mean size (0.12 eV without RPBE)"}, "clean": {"rev-vdW-DF2": 0.45, "r²SCAN+rVV10": 0.45, "optB88-vdW": 0.56, "RPBE": 0.73}}, "top_above_the_free_molecule_eV": {"covered": {"rev-vdW-DF2": -2.36, "r²SCAN+rVV10": -3.02, "optB88-vdW": -2.39, "RPBE": 3.08, "range": "6.10 eV, 225% of their mean size (0.66 eV without RPBE)", "signs": "differ, but only by RPBE's"}, "clean": {"rev-vdW-DF2": -5.15, "r²SCAN+rVV10": -5.98, "optB88-vdW": -5.07, "RPBE": -0.71}}, "rise_of_the_top_from_the_clean_face_eV": {"rev-vdW-DF2": 2.79, "r²SCAN+rVV10": 2.96, "optB88-vdW": 2.68, "RPBE": 3.79, "range": "1.11 eV, 36% of their mean size (0.28 eV without RPBE)", "signs": "agree"}, "rates": {"about": "By transition-state theory, at kT/h over the highest in free energy of the top and the two sides, with no tunnelling, diffusion or count of equivalent paths. Where two fragments meet, a constant is per site, and is to be multiplied by both coverages. The adsorbate's atoms vibrate harmonically on a rigid slab, with imaginary modes and those under 50 cm⁻¹ raised to that, which understates the entropy of what is loosely bound. They leave out the layer's own vibrations and the entropy of its arrangements. The products apart have no energy here, so no rise to them is counted.", "°C": [200, 300, 400], "forward": {"rev-vdW-DF2_zero_point_change_to_the_top_eV": -0.17, "rev-vdW-DF2_prefactor_over_the_top_at_300_°C_per_s": "7.7e+11", "log10_rate_constant_per_s": {"rev-vdW-DF2": [4.8, 6.1, 7.0], "r²SCAN+rVV10": [4.7, 6.0, 6.9], "optB88-vdW": [3.5, 5.0, 6.1], "RPBE": [1.7, 3.5, 4.8], "range": [3.1, 2.6, 2.2], "range_without_RPBE": [1.3, 1.1, 0.9]}}, "from_the_gas": {"about": "Of an ideal gas that is trapped at every collision, and then either leaves or takes this step, on 15 sites a nm². It assumes a free way to where the path begins, which may be a ready hole in the layer, so the real chance may be orders of magnitude lower.", "collisions_per_site_and_s_at_10_Pa": [4000.0, 3700.0, 3400.0], "log10_chance_per_collision_if_the_way_in_is_free": {"rev-vdW-DF2": [0.0, 0.0, 0.0], "r²SCAN+rVV10": [0.0, 0.0, 0.0], "optB88-vdW": [0.0, 0.0, 0.0], "RPBE": [-42.4, -36.9, -33.0], "range": [42.4, 36.9, 33.0], "range_without_RPBE": [0.0, 0.0, 0.0]}}}, "in_rev-vdW-DF2": {"apart": {"Ru(acac)3*": "Ru to 3 Ru; O to 1 Ru (×4); C to 1 Ru (×4)"}, "along_the_path": {"before": {"eV_against_the_top_on_the_structures_mesh": -0.59, "parting_C30–H32_Å": 1.1, "bonded": "Ru to 2 Ru; O to 1 Ru (×5); C to 1 Ru (×5)"}, "top": {"eV_against_the_top_on_the_structures_mesh": 0.0, "parting_C30–H32_Å": 1.46, "bonded": "Ru to 2 Ru; O to 1 Ru (×5); C to 1 Ru (×6); H to 1 Ru"}, "after": {"eV_against_the_top_on_the_structures_mesh": -0.69, "parting_C30–H32_Å": 2.89, "bonded": "Ru to 2 Ru; O to 1 Ru (×5); C to 1 Ru (×6); H to 2 Ru"}}, "at_the_top": {"bonds_to_the_slab_Å": {"Ru1–Ru(s)": [2.58, 2.75], "O15–Ru(s)": [2.14], "C20–Ru(s)": [2.3], "O21–Ru(s)": [2.18], "C22–Ru(s)": [2.23], "C24–Ru(s)": [2.15], "O29–Ru(s)": [2.13], "C30–Ru(s)": [2.3], "H32–Ru(s)": [1.77], "C34–Ru(s)": [2.18], "O35–Ru(s)": [2.12], "C36–Ru(s)": [2.47], "O43–Ru(s)": [2.31]}, "own_bonds_Å": {"C2–C6": 1.51, "Ru1–O7": 2.1, "C6–O7": 1.28, "C6–C8": 1.41, "C8–C10": 1.4, "C10–C11": 1.49, "Ru1–O15": 2.04, "C10–O15": 1.31, "C16–C20": 1.51, "Ru1–O21": 2.02, "C20–O21": 1.37, "C20–C22": 1.43, "C22–C24": 1.45, "C24–C25": 1.51, "Ru1–O29": 2.09, "C24–O29": 1.37, "C30–C34": 1.46, "C34–O35": 1.32, "C34–C36": 1.46, "C36–C38": 1.41, "C38–C39": 1.5, "Ru1–O43": 2.06, "C38–O43": 1.29}, "bader_charge_e": -1.54, "bader_charges_e": {"Ru1": 1.16, "C2": 0.02, "C6": 0.77, "O7": -1.1, "C8": -0.05, "C10": 0.66, "C11": 0.02, "O15": -1.1, "C16": 0.03, "C20": 0.46, "O21": -1.04, "C22": -0.1, "C24": 0.44, "C25": 0.03, "O29": -1.02, "C30": -0.12, "C34": 0.6, "O35": -1.06, "C36": -0.12, "C38": 0.7, "C39": 0.01, "O43": -1.1}, "work_function_eV": {"the_layer_alone": 4.22, "with_it": 3.37}, "wavenumbers_cm-1": "789i 39 72 76 81 94 100 106 110 126 136 139 148 154 172 178 184 193 205 206 218 222 225 231 256 259 263 270 271 287 297 301 304 352 360 379 385 395 407 428 434 441 456 478 500 515 537 541 566 582 629 636 648 656 662 766 771 812 845 863 874 898 921 937 942 962 985 988 996 996 1000 1002 1003 1009 1012 1015 1063 1081 1159 1160 1191 1242 1244 1254 1271 1307 1332 1334 1341 1344 1347 1366 1371 1396 1402 1410 1412 1416 1417 1422 1423 1428 1435 1438 1444 1449 1489 1513 1523 2883 2923 2932 2935 2941 2946 2978 2989 3000 3005 3013 3020 3035 3041 3043 3053 3055 3073 3105 3149", "to_the_nearest_spectators_Å": ["H17–H(l) 1.89", "H14–H(l) 2.10", "H27–H(l) 2.14"], "structure_Å": "Ru1 0.00 0.00 1.41; C2 0.90 -0.43 5.68; H3 0.45 -1.02 6.48; H4 0.89 0.63 5.96; H5 1.96 -0.73 5.58; C6 0.21 -0.62 4.36; O7 0.62 0.14 3.42; C8 -0.82 -1.59 4.24; H9 -1.10 -2.10 5.16; C10 -1.51 -1.98 3.10; C11 -2.63 -2.96 3.20; H12 -3.59 -2.43 3.04; H13 -2.65 -3.45 4.18; H14 -2.55 -3.71 2.41; O15 -1.25 -1.53 1.90; C16 3.31 -2.25 2.23; H17 3.52 -3.07 1.52; H18 4.22 -2.03 2.80; H19 2.53 -2.61 2.93; C20 2.79 -1.03 1.50; O21 1.52 -1.27 1.02; C22 3.22 0.25 1.96; H23 3.99 0.20 2.74; C24 2.55 1.53 1.91; C25 2.78 2.45 3.09; H26 3.86 2.61 3.25; H27 2.30 3.42 2.94; H28 2.36 1.98 4.00; O29 1.32 1.62 1.31; C30 -5.69 2.57 1.49; H31 -6.56 1.98 1.20; H32 -5.73 3.65 0.51; H33 -5.91 3.29 2.29; C34 -4.42 1.87 1.62; O35 -4.27 0.58 1.38; C36 -3.35 2.71 2.14; H37 -3.63 3.59 2.72; C38 -2.05 2.21 2.34; C39 -1.12 2.79 3.35; H40 -1.18 2.20 4.28; H41 -1.39 3.83 3.58; H42 -0.08 2.74 2.99; O43 -1.68 1.18 1.65; Ru(s) -0.39 0.58 -1.07; Ru(s) -1.52 -1.60 -0.22; Ru(s) 4.26 -0.09 0.02; Ru(s) 0.96 -1.81 -1.01; Ru(s) 2.79 2.31 -0.07; Ru(s) -4.18 3.11 -0.16; Ru(s) -2.93 0.74 -0.25; H(l) 2.71 -4.78 1.35; H(l) -1.49 -5.37 1.67; H(l) 2.86 5.05 1.67"}}, "notes": ["In RPBE the reactant lies above the free molecule at this structure, so barriers and rates from that state mean little there."], "doubts": ["The barrier to getting through the layer from the gas has no estimate here, and may be what limits this step."], "run_times": ["a search for a fragment's layers with the learned potential PET-MAD (200 atoms): 6,377 s on 16 vCPUs (Intel Xeon).", "anneals by molecular dynamics, and relaxations with a learned potential, and not DFT (128 atoms): 103 s on one shared H100.", "relaxations with a learned potential, and not DFT (128 atoms): 2 s on one shared H100.", "rev-vdW-DF2 relaxation of a slab in our DFT code, 4 runs (128 atoms): 196 to 551 s each on 16 vCPUs (AMD EPYC, Intel Xeon).", "rev-vdW-DF2 single point on a slab in our DFT code, with a search for lower electronic states, 4 runs (128 to 171 atoms): 173 to 1,949 s each on 16 vCPUs (AMD EPYC, Intel Xeon).", "a search for a fragment's poses with the learned potential PET-MAD (143 atoms): 3,993 s on 16 vCPUs (Intel Xeon).", "a search for a step's saddles with the learned potential PET-MAD, 2 runs (143 to 171 atoms): 2,333 to 3,886 s each on 16 vCPUs (Intel Xeon).", "a search for a fragment's poses among spectators with the learned potential PET-MAD (171 atoms): 3,188 s on 16 vCPUs (AMD EPYC).", "rev-vdW-DF2 search for a saddle and its ends in our DFT code, with the learned potential PET-MAD choosing the steps (171 atoms): 3,409 s on 16 vCPUs (AMD EPYC).", "r²SCAN+rVV10 single point on a slab in our DFT code, with a search for lower electronic states, 2 runs (128 to 171 atoms): 331 to 937 s each on 16 vCPUs (AMD EPYC, Intel Xeon).", "optB88-vdW single point on a slab in our DFT code, with a search for lower electronic states, 2 runs (128 to 171 atoms): 105 to 288 s each on 16 vCPUs (AMD EPYC, Intel Xeon).", "RPBE single point on a slab in our DFT code, with a search for lower electronic states, 2 runs (128 to 171 atoms): 307 to 315 s each on 16 vCPUs (Intel Xeon).", "rev-vdW-DF2 force constants of an adsorbate by finite differences in our DFT code, 8 runs (171 atoms): 1,552 to 3,435 s each on 16 vCPUs (AMD EPYC, Intel Xeon)."]}